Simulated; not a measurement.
{"formula": "BaAuAlSn2", "space_group": "I4mm", "property": "Bader charges", "method": {"name": "r²SCAN, with Bader's analysis of the density", "program": "our DFT code", "known_error": "In our tests on over 100 crystals, our DFT code's and VASP's mean charges of an element differed by 0.01 e in the median, and by about 0.3 e at most, in perchlorates, where our DFT code's match a calculation with all the electrons."}, "notes": ["A Bader charge is not an oxidation state: in a salt it's usually smaller, and in an alloy it also counts how the atoms share the space.", "Our own script averages the atoms' charges, and gives any maximum of the density on a bond between two like atoms of a non-metal or metalloid to those atoms.", "Electrons between the atoms, as in an electride, count as an atom's unless the density has a maximum there.", "The values leave out spin–orbit coupling."], "values": {"mean_charges_e": {"Ba": 1.27, "Au": -1.44, "Al": 0.95, "Sn": -0.39}, "mean_basin_volumes_Å3": {"Ba": 27.1, "Au": 31.1, "Al": 14.9, "Sn": 29.2}}, "structure": {"cell": {"a": 4.838, "c": 11.248}, "sites": [["Ba", "2a", 0, 0, 0], ["Au", "2a", 0, 0, 0.3876], ["Al", "2a", 0, 0, 0.6099], ["Sn", "4b", 0, 0.5, 0.2508]], "relaxed_in": "r²SCAN", "starting_structure": "a calculated one from the Open Quantum Materials Database"}, "ground_state": {"method": "r²SCAN", "program": "our DFT code", "energy_above_hull_meV_per_atom": 51, "magnetic_order": "none"}, "run_times": {"this_property": ["Our DFT code, r²SCAN single point with Bader charges (5 atoms, 600 k-points): 22 s on 4 vCPUs (AMD EPYC)."]}}